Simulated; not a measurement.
{"series": "Capture at the levels of Nb_Hf–Sr_Hf in monoclinic HfO₂", "what_changes": "the charge", "about": "These values are gathered from the members' own records, and the series may have further members that aren't given here. A pair of members is compared in the methods that have both. The methods disagree on it if two put it in opposite orders, each by more than any stated margin, and it's otherwise too close to tell if one is within that margin. Signs are counted likewise. A percentage is null where the mean size is within the margin. Agreement between methods doesn't show that they're right.", "quantities": [{"quantity": "the level above the valence band, in eV", "methods_and_checks": ["DFT, in supercells of 120 to 224 sites, with the screened hybrid HSE06, r²SCAN with 1/ε∞ of exact exchange (DD-r²SCAN), the middle-range hybrid HISS and plain r²SCAN. Each has its own band edges and its own curves, along the line between the two charges' minima. A small v is a vacancy. HSE06's levels passed their lab check, missing 55 measured ones, mostly in Si, Ge and GaN, by 0.13 eV on average (10% of the gap), while HISS's and r²SCAN's failed it. HSE06's differences within a host missed by 0.14 eV, nearly their own mean size, its only three in oxides were about 0.4 eV too shallow, and no gate oxide or silicon nitride was checked."], "members": [{"member": "(+2/+1)", "note": "Its own record has further notes. It's outside the gap in r²SCAN.", "HSE06": 0.35, "DD-r²SCAN": 0.82, "HISS": 0.84, "r²SCAN": -0.22}, {"member": "(+1/0)", "note": "0 is never the stable charge. Its own record has further notes.", "DD-r²SCAN": 1.29, "HISS": 1.58, "r²SCAN": 0.01}, {"member": "(0/-1)", "note": "0 is never the stable charge.", "HSE06": 0.97, "DD-r²SCAN": 1.42, "HISS": 1.42, "r²SCAN": 0.31}, {"member": "(-1/-2)", "HSE06": 4.28, "DD-r²SCAN": 4.64, "HISS": 4.69, "r²SCAN": 3.61}, {"member": "(-2/-3)", "note": "Its own record has further notes.", "HSE06": 5.07, "DD-r²SCAN": 5.43, "HISS": 5.63, "r²SCAN": 4.28}]}, {"quantity": "the mean of the two charges' relaxation energies, in eV", "methods_and_checks": ["DFT, in supercells of 120 to 224 sites, with the screened hybrid HSE06, r²SCAN with 1/ε∞ of exact exchange (DD-r²SCAN), the middle-range hybrid HISS and plain r²SCAN. Each has its own band edges and its own curves, along the line between the two charges' minima. A small v is a vacancy. These missed their lab check: 20 in HSE06, mostly in GaN, were too large by 0.17 eV on average (53% of their mean), as an offset and not a factor, though changes within a host were good to 28%."], "members": [{"member": "(+2/+1)", "note": "Its own record has further notes. HSE06's, DD-r²SCAN's and r²SCAN's rest on an extended curve.", "HSE06": 1.31, "DD-r²SCAN": 1.32, "HISS": 1.39}, {"member": "(+1/0)", "note": "0 is never the stable charge. Its own record has further notes. HSE06's, DD-r²SCAN's and HISS's rest on an extended curve. In r²SCAN the relaxation energy of Nb_Hf–Sr_Hf(+1) is from a calculated point that the curves leave out, where the carrier has partly spread.", "HSE06": 3.14, "DD-r²SCAN": 3.28, "HISS": 3.46}, {"member": "(0/-1)", "note": "0 is never the stable charge. HSE06's, DD-r²SCAN's and r²SCAN's rest on an extended curve.", "DD-r²SCAN": 1.54, "HISS": 1.61}, {"member": "(-1/-2)", "HSE06": 0.97, "HISS": 1.06, "r²SCAN": 0.87}, {"member": "(-2/-3)", "note": "Its own record has further notes.", "HSE06": 0.88, "DD-r²SCAN": 0.94, "HISS": 0.99, "r²SCAN": 0.77}]}, {"quantity": "the classical barrier to capturing an electron, in eV, where the level is in the gap and the curves give one under 2.5", "methods_and_checks": ["DFT, in supercells of 120 to 224 sites, with the screened hybrid HSE06, r²SCAN with 1/ε∞ of exact exchange (DD-r²SCAN), the middle-range hybrid HISS and plain r²SCAN. Each has its own band edges and its own curves, along the line between the two charges' minima. A small v is a vacancy. These missed their lab check: half of 16 in HSE06 were 0.12 to 2.3 eV where the measured activation energy is under 0.09, so a high one doesn't show that the real capture is slow."], "members": [{"member": "(+2/+1)", "note": "Its own record has further notes. HSE06's rests on an extended curve."}, {"member": "(+1/0)", "note": "0 is never the stable charge. Its own record has further notes. HSE06's and HISS's rest on an extended curve.", "HSE06": 0.01, "HISS": 0.01}, {"member": "(0/-1)", "note": "0 is never the stable charge. r²SCAN's rests on an extended curve."}, {"member": "(-1/-2)", "note": "r²SCAN's rests on an extended curve.", "HSE06": 0.06, "r²SCAN": 0.0}, {"member": "(-2/-3)", "note": "Its own record has further notes.", "HSE06": 0.01, "DD-r²SCAN": 0.01, "HISS": 0.0, "r²SCAN": 0.07}]}, {"quantity": "the classical barrier to capturing a hole, in eV, where the level is in the gap and the curves give one under 2.5", "methods_and_checks": ["DFT, in supercells of 120 to 224 sites, with the screened hybrid HSE06, r²SCAN with 1/ε∞ of exact exchange (DD-r²SCAN), the middle-range hybrid HISS and plain r²SCAN. Each has its own band edges and its own curves, along the line between the two charges' minima. A small v is a vacancy. These missed their lab check: half of 16 in HSE06 were 0.12 to 2.3 eV where the measured activation energy is under 0.09, so a high one doesn't show that the real capture is slow."], "members": [{"member": "(+2/+1)", "note": "Its own record has further notes. HSE06's and DD-r²SCAN's rest on an extended curve.", "DD-r²SCAN": 0.04, "HISS": 0.05}, {"member": "(+1/0)", "note": "0 is never the stable charge. Its own record has further notes."}, {"member": "(0/-1)", "note": "0 is never the stable charge. HSE06's, DD-r²SCAN's and r²SCAN's rest on an extended curve.", "HSE06": 0.02, "DD-r²SCAN": 0.0, "HISS": 0.0}, {"member": "(-1/-2)", "note": "HSE06's is over 2.5."}, {"member": "(-2/-3)", "note": "Its own record has further notes. HSE06's is over 2.5."}]}]}